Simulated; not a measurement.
{"material": "HfO2 with Y on 3.12% of the cation sites and Ta on 3.12% of the cation sites, stress-free", "series": ["Fluorite oxides with 1 Y on cation sites and 1 Ta on cation sites, in a cell of 32 formula units, stress-free: the host changes", "HfO2 with 1 X on cation sites and 1 Ta on cation sites, in a cell of 32 formula units, stress-free: the element X changes", "HfO2 with 1 Y on cation sites and 1 X on cation sites, in a cell of 32 formula units, stress-free: the element X changes", "HfO2 with n Y on cation sites and n Ta on cation sites, in a cell of 32 formula units, stress-free: the number n changes"], "method": "Plane-wave PAW DFT in our DFT code, with static nuclei, in a neutral periodic cell of 32 formula units, Hf30YTaO64. Structures were searched with the learned potential PET-MAD, which also proposed the steps, and relaxed on r²SCAN+rVV10's forces at the k-point (¼, ¼, ¼). Values in r²SCAN, PBEsol and LDA are each relaxed again in that functional, on its own lattice, and HSE06's are single points on the r²SCAN+rVV10 structures. Energies, gaps and charges are taken on four k-points that include Γ, after a search for lower electronic states, which also tries spin in the main method, and in the others if the gap is narrow. A gap is between the last filled and the first empty level there, a defect's included. The smooth cutoff is centred at 570 eV, or 510 eV in HSE06. The cell's edges are free and its angles held, but for the monoclinic phase's own. The polar phase's long axis is a, its polar and spacer layers alternate along b, and its polar axis is c. Space groups are those of the pure oxides. Each phase was tested for a plateau by relaxing its atoms further, towards 0.001 eV/Å, and then its cell if they moved, and any fall of over 0.5 meV per formula unit was kept. The cations are in one fixed quasi-random arrangement. Coordinations are Hoppe's effective ones, with their weighted bond lengths. The search for the tetragonal phase leans against forms in which Hf and Zr lose their eighth bond, and of two searches for a sevenfold phase, one that keeps it whole is preferred to one that half collapses. Two cells' levels are lined up by the mean electrostatic potential at their O atoms. There is no vibrational, surface or interface energy.", "known_errors": ["The checks against measurements give mean differences, for r²SCAN+rVV10 unless another method is named. Our marks were set beforehand. A value's is in brackets, and changes between compositions or stresses have to be within 50% of their size, with 80% going the right way.", "The polar phase's lattice constants, against measured ones of HfO2 with Ce, Y or Zr and of ZrO2: 0.6% off on 16 values (mark 1%). This met our marks.", "The HSE06 gap, against a film of Hf0.5Zr0.5O2: 6% too high on 1 value (mark 10%). This met our marks.", "The tetragonal phase's energy over the monoclinic's at 0 K, against the heats of that change in hot HfO2 and ZrO2: 28% too high on 2 values (mark 30%); the change is 98% off. This missed our marks.", "Whether the dopants with which one lab found a high remanent polarisation (Y, La, Sr, Ba, Nd, Sm and Er) favour polar over monoclinic HfO2, at 6.25%, more than those with a low one (Al, Ga, In, Mg, Co and Ni): 42 of 42 pairs go the right way. This met our marks. The order within either group wasn't tested.", "Which way HfO2's phases move with more Y, Sr, Ba, Mg or Ce, against experiment: 5 of 6 go the right way. This met our marks. The wrong one is Mg's.", "Other dopants weren't checked, nor the effects of vacancies or strain.", "VASP's r²SCAN+rVV10 differs by 6% on 23 energies (of 36 meV per formula unit on average).", "In undoped crystals, on 33 energies (of 47 meV per formula unit on average), the differences from the RPA are 6% for r²SCAN+rVV10, 33% for r²SCAN, 13% for PBEsol, 35% for LDA and 50% for HSE06.", "A doped cell's stress-free phases are searched twice, the second time harder. So a lower form may remain.", "Another quasi-random arrangement of the dopants changed 84 energies between phases by 24% on average, and 28 meV per formula unit at most."], "energy_over_the_polar_phase_meV_per_formula_unit": {"monoclinic (P2₁/c)": {"r²SCAN+rVV10": -40.7, "r²SCAN": -57.8, "PBEsol": -57.5, "LDA": -46.4, "HSE06": -65.6, "methods_agree_on_the_sign": "yes"}, "antipolar orthorhombic (Pbca)": {"r²SCAN+rVV10": -19.9, "r²SCAN": -15.9, "PBEsol": -16.8, "LDA": -18.9, "HSE06": -13.4, "methods_agree_on_the_sign": "yes"}, "tetragonal (P4₂/nmc)": {"r²SCAN+rVV10": 72.4, "r²SCAN": 71.4, "PBEsol": 67.3, "LDA": 60.8, "HSE06": 68.1, "methods_agree_on_the_sign": "yes"}, "non-polar orthorhombic (Pbcn)": {"r²SCAN+rVV10": 62.4, "r²SCAN": 17.3, "PBEsol": 59.3, "LDA": 119.3, "HSE06": -7.2, "methods_agree_on_the_sign": "no"}}, "lowest_of_these": {"r²SCAN+rVV10": "monoclinic", "r²SCAN": "monoclinic", "PBEsol": "monoclinic", "LDA": "monoclinic", "HSE06": "monoclinic"}, "r²SCAN+rVV10_over_the_polar_phase_in_two_other_quasi_random_arrangements_searched_once_meV_per_formula_unit": [{"monoclinic": -41.5, "antipolar": -19.9, "tetragonal": 67.6, "Pbcn": 58.7}, {"monoclinic": -42.1, "antipolar": -19.0, "tetragonal": 71.6, "Pbcn": 60.2}], "changes": {"from": "HfO2, stress-free", "the monoclinic (P2₁/c) phase's energy over the polar phase's, in meV per formula unit": {"r²SCAN+rVV10": 3.5, "r²SCAN": 3.9, "PBEsol": 3.3, "LDA": 3.2, "HSE06": 3.7, "methods_agree_on_the_sign": "yes"}, "the antipolar orthorhombic (Pbca) phase's energy over the polar phase's, in meV per formula unit": {"r²SCAN+rVV10": -0.1, "r²SCAN": 0.1, "PBEsol": -0.1, "LDA": -0.3, "HSE06": 0.0, "methods_agree_on_the_sign": "too close to tell"}, "the tetragonal (P4₂/nmc) phase's energy over the polar phase's, in meV per formula unit": {"r²SCAN+rVV10": -8.9, "r²SCAN": -11.3, "PBEsol": -8.0, "LDA": -7.5, "HSE06": -9.1, "methods_agree_on_the_sign": "yes"}, "the non-polar orthorhombic (Pbcn) phase's energy over the polar phase's, in meV per formula unit": {"r²SCAN+rVV10": -3.5, "r²SCAN": -3.1, "PBEsol": -3.3, "LDA": -3.7, "HSE06": -3.1, "methods_agree_on_the_sign": "yes"}, "the polar phase's gap, in eV": {"r²SCAN+rVV10": -0.76, "r²SCAN": -0.75, "PBEsol": -0.66, "LDA": -0.66, "HSE06": -0.78, "methods_agree_on_the_sign": "yes"}, "the polar phase's last filled and first empty levels, in eV": {"HSE06": [0.03, -0.75]}}, "phases": {"polar orthorhombic (Pca2₁)": {"search": "PET-MAD relaxed 51 starts, of which 51 kept this phase, and r²SCAN+rVV10 refined 2.", "r²SCAN+rVV10": {"a_b_c_A": [5.236, 5.024, 5.05], "volume_per_cation_site_A3": 33.21, "by_element": {"Y": {"coordination": 6.8, "bond_A": 2.255, "bader_charge_e": 2.25}, "Hf": {"coordination": 6.8, "bond_A": 2.131, "bader_charge_e": 2.73}, "Ta": {"coordination": 6.6, "bond_A": 2.046, "bader_charge_e": 3.04}, "O": {"coordination": 3.4, "bond_A": 2.129, "bader_charge_e": -1.36}}, "mean_anion_shifts_from_fluorite_A": {"tetragonal_along_a": 0.352, "polar_along_c": 0.286, "antipolar_along_c": 0.285}, "rms_shift_from_the_pure_phase_A": 0.05}, "r²SCAN": {"a_b_c_A": [5.253, 5.036, 5.066]}, "PBEsol": {"a_b_c_A": [5.233, 5.023, 5.048]}, "LDA": {"a_b_c_A": [5.186, 4.983, 5.003]}, "gap_eV": {"r²SCAN+rVV10": 4.22, "r²SCAN": 4.23, "PBEsol": 3.72, "LDA": 3.71, "HSE06": 5.36}}, "monoclinic (P2₁/c)": {"search": "PET-MAD relaxed 51 starts, of which 51 kept this phase, and r²SCAN+rVV10 refined 2.", "r²SCAN+rVV10": {"a_b_c_A": [5.261, 5.095, 5.189], "angles_deg": [90.0, 90.0, 99.2], "volume_per_cation_site_A3": 34.33, "by_element": {"Y": {"coordination": 6.8, "bond_A": 2.246, "bader_charge_e": 2.24}, "Hf": {"coordination": 6.7, "bond_A": 2.126, "bader_charge_e": 2.72}, "Ta": {"coordination": 6.6, "bond_A": 2.044, "bader_charge_e": 3.04}, "O": {"coordination": 3.4, "bond_A": 2.126, "bader_charge_e": -1.36}}}, "r²SCAN": {"a_b_c_A": [5.298, 5.119, 5.186], "angles_deg": [90.0, 90.0, 99.4]}, "PBEsol": {"a_b_c_A": [5.275, 5.104, 5.179], "angles_deg": [90.0, 90.0, 99.6]}, "LDA": {"a_b_c_A": [5.216, 5.054, 5.147], "angles_deg": [90.0, 90.0, 99.5]}, "gap_eV": {"r²SCAN+rVV10": 4.14, "r²SCAN": 4.1, "PBEsol": 3.61, "LDA": 3.63, "HSE06": 5.26}, "last_filled_and_first_empty_levels'_shifts_from_the_polar_phase_eV": {"HSE06": [0.03, -0.07]}}, "antipolar orthorhombic (Pbca)": {"search": "PET-MAD relaxed 51 starts, of which 51 kept this phase, and r²SCAN+rVV10 refined 2.", "r²SCAN+rVV10": {"a_b_c_A": [5.223, 4.997, 5.053], "volume_per_cation_site_A3": 32.97, "by_element": {"Y": {"coordination": 6.9, "bond_A": 2.259, "bader_charge_e": 2.25}, "Hf": {"coordination": 6.8, "bond_A": 2.134, "bader_charge_e": 2.73}, "Ta": {"coordination": 6.7, "bond_A": 2.05, "bader_charge_e": 3.04}, "O": {"coordination": 3.4, "bond_A": 2.131, "bader_charge_e": -1.36}}}, "r²SCAN": {"a_b_c_A": [5.233, 5.012, 5.068]}, "PBEsol": {"a_b_c_A": [5.221, 4.996, 5.051]}, "LDA": {"a_b_c_A": [5.18, 4.954, 5.007]}, "gap_eV": {"r²SCAN+rVV10": 4.3, "r²SCAN": 4.27, "PBEsol": 3.78, "LDA": 3.79, "HSE06": 5.44}, "last_filled_and_first_empty_levels'_shifts_from_the_polar_phase_eV": {"HSE06": [-0.13, -0.05]}}, "tetragonal (P4₂/nmc)": {"search": "PET-MAD relaxed 59 starts, of which 59 kept this phase, and r²SCAN+rVV10 refined 10.", "r²SCAN+rVV10": {"a_b_c_A": [5.184, 5.058, 5.053], "volume_per_cation_site_A3": 33.12, "by_element": {"Y": {"coordination": 7.6, "bond_A": 2.295, "bader_charge_e": 2.26}, "Hf": {"coordination": 6.6, "bond_A": 2.136, "bader_charge_e": 2.74}, "Ta": {"coordination": 4.9, "bond_A": 1.96, "bader_charge_e": 3.01}, "O": {"coordination": 3.3, "bond_A": 2.133, "bader_charge_e": -1.37}}, "rms_shift_from_the_pure_phase_A": 0.11, "share_of_Hf_and_Zr_with_eight_bonds_of_those_that_vacancies_allow": 1}, "r²SCAN": {"a_b_c_A": [5.212, 5.071, 5.078]}, "PBEsol": {"a_b_c_A": [5.175, 5.056, 5.051]}, "LDA": {"a_b_c_A": [5.106, 5.013, 5.007]}, "gap_eV": {"r²SCAN+rVV10": 4.5, "r²SCAN": 4.52, "PBEsol": 4.0, "LDA": 3.89, "HSE06": 5.65}, "last_filled_and_first_empty_levels'_shifts_from_the_polar_phase_eV": {"HSE06": [-0.15, 0.13]}}, "non-polar orthorhombic (Pbcn)": {"search": "PET-MAD relaxed 51 starts, of which 51 kept this phase, and r²SCAN+rVV10 refined 2.", "r²SCAN+rVV10": {"a_b_c_A": [5.715, 4.909, 5.208], "volume_per_cation_site_A3": 36.53, "by_element": {"Y": {"coordination": 5.8, "bond_A": 2.223, "bader_charge_e": 2.27}, "Hf": {"coordination": 5.8, "bond_A": 2.081, "bader_charge_e": 2.74}, "Ta": {"coordination": 5.8, "bond_A": 1.989, "bader_charge_e": 3.05}, "O": {"coordination": 2.9, "bond_A": 2.079, "bader_charge_e": -1.37}}}, "r²SCAN": {"a_b_c_A": [5.742, 4.912, 5.227]}, "PBEsol": {"a_b_c_A": [5.718, 4.912, 5.204]}, "LDA": {"a_b_c_A": [5.645, 4.89, 5.151]}, "gap_eV": {"r²SCAN+rVV10": 4.84, "r²SCAN": 4.83, "PBEsol": 4.32, "LDA": 4.33, "HSE06": 5.98}, "last_filled_and_first_empty_levels'_shifts_from_the_polar_phase_eV": {"HSE06": [-0.38, 0.24]}}}, "r²SCAN+rVV10_structure_of_the_polar_phase": {"cell_A": [[10.472, 0.0, 0.0], [0.0, 10.047, 0.0], [0.0, 0.0, 10.099]], "fractional_positions": {"Y": "0.0127 0.0068 0.0007", "Hf": "0.0170 0.0086 0.5002; 0.9835 0.2417 0.2510; 0.9850 0.2404 0.7504; 0.0156 0.5089 0.9995; 0.0160 0.5092 0.5000; 0.9822 0.7427 0.2521; 0.9829 0.7404 0.7495; 0.2338 0.0101 0.2510; 0.2341 0.0082 0.7492; 0.2643 0.2394 0.9968; 0.2664 0.2410 0.5004; 0.2340 0.5084 0.7510; 0.2683 0.7426 0.9980; 0.2665 0.7420 0.5012; 0.5161 0.0091 0.0006; 0.5167 0.0077 0.4999; 0.4855 0.2417 0.2517; 0.4838 0.2402 0.7504; 0.5166 0.5080 0.9994; 0.5167 0.5070 0.5008; 0.4836 0.7423 0.2487; 0.4851 0.7408 0.7494; 0.7342 0.0108 0.2493; 0.7338 0.0091 0.7504; 0.7658 0.2422 0.0010; 0.7675 0.2413 0.5013; 0.7331 0.5105 0.2502; 0.7339 0.5076 0.7490; 0.7670 0.7398 0.9975; 0.7653 0.7418 0.5006", "Ta": "0.2328 0.5098 0.2488", "O": "0.1359 0.1527 0.1303; 0.1175 0.1459 0.3765; 0.1329 0.1442 0.6233; 0.1253 0.1525 0.8701; 0.0696 0.4170 0.1884; 0.1876 0.4132 0.4233; 0.0677 0.4098 0.6784; 0.1848 0.4128 0.9336; 0.1391 0.6412 0.1281; 0.1182 0.6430 0.3730; 0.1343 0.6437 0.6242; 0.1170 0.6438 0.8755; 0.0711 0.9081 0.1945; 0.1872 0.9125 0.4359; 0.0657 0.9104 0.6818; 0.1912 0.9066 0.9248; 0.3826 0.1113 0.1256; 0.3678 0.1054 0.3758; 0.3835 0.1055 0.6245; 0.3690 0.1027 0.8751; 0.3136 0.3504 0.1872; 0.4351 0.3382 0.4329; 0.3157 0.3392 0.6811; 0.4325 0.3393 0.9320; 0.3799 0.6006 0.1278; 0.3613 0.6017 0.3711; 0.3838 0.6043 0.6236; 0.3685 0.6048 0.8746; 0.3188 0.8414 0.1786; 0.4351 0.8367 0.4305; 0.3181 0.8383 0.6803; 0.4387 0.8362 0.9328; 0.6312 0.1468 0.1255; 0.6173 0.1456 0.3752; 0.6335 0.1447 0.6250; 0.6149 0.1448 0.8757; 0.5657 0.4104 0.1808; 0.6847 0.4104 0.4310; 0.5659 0.4096 0.6806; 0.6824 0.4102 0.9305; 0.6313 0.6456 0.1252; 0.6142 0.6445 0.3755; 0.6332 0.6441 0.6249; 0.6184 0.6444 0.8744; 0.5661 0.9122 0.1827; 0.6846 0.9112 0.4311; 0.5657 0.9106 0.6805; 0.6848 0.9122 0.9323; 0.8761 0.1123 0.1310; 0.8681 0.1053 0.3768; 0.8841 0.1043 0.6250; 0.8609 0.1129 0.8709; 0.8191 0.3459 0.1808; 0.9358 0.3395 0.4323; 0.8174 0.3398 0.6804; 0.9371 0.3381 0.9343; 0.8841 0.6073 0.1245; 0.8658 0.6053 0.3752; 0.8831 0.6044 0.6238; 0.8673 0.5965 0.8740; 0.8179 0.8424 0.1784; 0.9348 0.8373 0.4330; 0.8147 0.8388 0.6801; 0.9299 0.8269 0.9248"}}, "notes_on_the_results": {"doubts": ["Of the Hf and Zr that could have eight bonds in the tetragonal cell, fewer keep them in r²SCAN (67%) than in r²SCAN+rVV10 (100%). So that cell has distorted there, and part of the difference between the functionals is one of structure."]}, "run_times": ["one phase's search with PET-MAD, and its r²SCAN+rVV10 relaxations in our DFT code, 3 runs (96 atoms): 231 to 759 s each on 4 vCPUs (AMD EPYC).", "one phase's search with PET-MAD, and its r²SCAN+rVV10 relaxations in our DFT code, 17 runs (96 atoms): 149 to 702 s each on 8 vCPUs (AMD EPYC, Intel Xeon).", "tighter r²SCAN+rVV10 relaxations of the phases in our DFT code, 15 runs (96 atoms): 67 to 188 s each on 8 vCPUs (AMD EPYC, Intel Xeon).", "r²SCAN+rVV10 single points in our DFT code, with a search for lower electronic states and Bader charges (96 atoms): 1,708 s on 16 vCPUs (Intel Xeon).", "the phases, bands and saddle relaxed again in r²SCAN, in our DFT code, with steps from PET-MAD (96 atoms): 3,061 s on 8 vCPUs (AMD EPYC).", "tighter r²SCAN relaxations of the phases in our DFT code (96 atoms): 435 s on 8 vCPUs (AMD EPYC).", "r²SCAN single points in our DFT code, with a search for lower electronic states (96 atoms): 546 s on 16 vCPUs (AMD EPYC).", "the phases, bands and saddle relaxed again in PBEsol, in our DFT code, with steps from PET-MAD (96 atoms): 2,373 s on 8 vCPUs (AMD EPYC).", "tighter PBEsol relaxations of the phases in our DFT code (96 atoms): 316 s on 8 vCPUs (Intel Xeon).", "PBEsol single points in our DFT code, with a search for lower electronic states (96 atoms): 112 s on 16 vCPUs (AMD EPYC).", "the phases, bands and saddle relaxed again in LDA, in our DFT code, with steps from PET-MAD (96 atoms): 2,555 s on 8 vCPUs (AMD EPYC).", "tighter LDA relaxations of the phases in our DFT code (96 atoms): 461 s on 8 vCPUs (Intel Xeon).", "LDA single points in our DFT code, with a search for lower electronic states (96 atoms): 123 s on 16 vCPUs (AMD EPYC).", "HSE06 single points in our DFT code, with a search for lower electronic states (96 atoms): 80 s on one H200.", "r²SCAN+rVV10 single points in our DFT code, with a search for lower electronic states, 3 runs (96 atoms): 167 to 320 s each on 16 vCPUs (AMD EPYC, Intel Xeon).", "HSE06 single points in our DFT code, with a search for lower electronic states (96 atoms): 83 s on one H100."]}